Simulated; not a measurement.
{"subject": "Diffusion of one Au adatom on one layer of pseudomorphic Au on Ru(0001)", "series": ["Adatoms on one layer of pseudomorphic Au on Ru(0001), in which the adatom changes", "Au adatoms on Ru(0001), with a pseudomorphic cap beneath them, in which the cap changes"], "substrate": "The cell has Au₁₆Ru₄₈ and one adatom, in 10.79 × 10.79 Å at 60°, and is 21.9 Å high. It was cut from the hcp crystal (a = 2.697 Å in r²SCAN+rVV10, and r²SCAN+rVV10's c/a of 1.577), with close-packed rows along x, and its lowest 32 atoms are held. The added element's arrangement is a chosen model, begun on the sites that continue the metal's own stacking, and wasn't compared with others, such as mixed, clustered or misfitted ones. The clean slab was relaxed in each semilocal method, also from one random shake, which found nothing lower by over 0.02 eV. No other reconstruction was tried, whatever the real face does.", "method": {"r²SCAN+rVV10": "Plane-wave PAW in the DFT code, with a cutoff of 450 eV (the middle of a smooth one), 3 × 3 k-points centred on Γ, Gaussian smearing of 0.15 eV extrapolated to zero, and a dipole correction. Sites and saddles were run without spin, unless a test of each found a lower magnetic state. Each site and saddle is converged to 0.03 eV/Å on DFT's own forces, and each saddle's DFT curvature along its path is negative or nearly zero, unless a doubt says otherwise. Forces had an SCF tolerance of 1e-6 eV an atom, which is looser than the default. Each energy had the default, and the program's search for lower electronic states.", "PBEsol": "Converged in the same way at its own lattice constant (-0.2%), with a cutoff of 420 eV. Its points began at r²SCAN+rVV10's, and it had no search of its own for other sites or paths.", "RPBE": "Converged in the same way at its own lattice constant (+1.4%), with a cutoff of 420 eV. Its points began at r²SCAN+rVV10's, and it had no search of its own for other sites or paths.", "search": "The learned potential PET-MAD-S v1.6.0, corrected to this case's 10 r²SCAN+rVV10 points, proposed the structures. From 6 unlike places it found 2 sites and traced 1 path between sites, and 4 exchanges with one surface atom, of which DFT followed the lowest if it came within about 0.6 eV of the hops. Every energy here is DFT's, but which sites a saddle joins, and the stability of each point in other directions, rest on that corrected potential. An exchange that DFT didn't follow can still end far below the adatom's lowest site.", "left_out": "The energies have no zero-point or thermal part, and no spin–orbit coupling. The cell is neutral, and the surface has no defects but those named."}, "known_errors": ["No measurement on a strained, capped, alloyed or partly covered metal was compared. Against 87 measured barriers on flat faces, mostly of metals, r²SCAN+rVV10's median error is 26% (0.08 eV), more often too high than too low, which misses our mark of 20%. Between cases that share an adatom or a substrate and differ by over 0.1 eV, it has the right order in 169 of 186 pairs, with a mean error of 47% of the mean difference. The measurements have errors too, and those of different laboratories sometimes differ severalfold. On the 67 that all three have, the median errors are 25% in r²SCAN+rVV10, 26% in PBEsol and 19% in RPBE.", "Against 26 measured adsorption energies of metal atoms, nearly all on metals, r²SCAN+rVV10's median error is 26% (0.53 eV; always guessing the measured median gives 15%), and it binds too strongly in 21. That misses our mark of 10%.", "A harder search from other starts, begun on another potential, was made for 24 random cases of this sort. It changed none of 31 barriers by over 0.03 eV, and 2 more had a value in only one of the searches. Rearranged structures are only met by chance, and it met one over 0.1 eV below the usual search's lowest in 1 of those cases. In one its lowest site was 1.6 eV (20%) higher.", "In 15 random cases on flat metals, two more layers with a finer k-mesh and more vacuum changed barriers by a mean of 0.01 eV (2% of their mean size) and at most 0.03 eV, and adsorption energies by a mean of 0.04 eV (1% or less of their mean size) and at most 0.14 eV. In 1 case the larger cell gave no barrier. In one more the two cells' lowest sites were unlike structures, 2.8 eV apart.", "In 11 random cases on flat metals, a wider cell changed barriers by a mean of 0.01 eV (3% of their mean size) and at most 0.07 eV, and adsorption energies by a mean of 0.04 eV (1% of their mean size) and at most 0.11 eV. In one more the two cells' lowest sites were unlike structures, 1.1 eV apart."], "meanings": "An adsorption energy is from the clean slab and the free atom, and is negative where the atom binds. A barrier for hopping is the highest saddle on the lowest route that was found from the adatom's lowest site to a copy of it, less that site's energy. A structure counts as rearranged, and not as a site, if an atom of the slab has left its place, or if the adatom lies over 2 Å below where it would touch the slab from above (by covalent radii).", "energies_eV": {"barrier for hopping, in the easiest direction": {"r²SCAN+rVV10": 0.086, "PBEsol": 0.095, "RPBE": 0.068}, "adsorption energy": {"r²SCAN+rVV10": -2.735, "PBEsol": -2.618, "RPBE": -1.754}}, "agreement_between_methods": ["The barrier for hopping spans 0.027 eV among these 3 methods, or 33% of their mean size.", "The adsorption energy spans 0.981 eV among these 3 methods, or 41% of their mean size.", "They agree on the sign of each energy that more than one of them gives."], "rates_per_second": {"about": "At 25, 100, 250 and 400 °C, for crossing one copy of that saddle from the site that its barrier counts from, by transition-state theory with no tunnelling or recrossing. Every method takes r²SCAN+rVV10's prefactors, which treat the adatom alone, on a held slab, as a quantum harmonic oscillator. The prefactors haven't been checked against measurements, and an error of 0.1 eV in a barrier changes a rate 49-fold at 25 °C and 5.6-fold at 400 °C.", "hopping, in the easiest direction": {"prefactor": "1.1e12, 1.1e12, 1.1e12, 1.1e12 (from vibrations of 1.3, 1.4 and 3.4 THz at the site, and 1.7 and 3.4 THz across the saddle)", "note": "The barrier is under 3 kT from 25 °C in RPBE, and from 100 °C in r²SCAN+rVV10 and PBEsol. The motion is then no longer by separate hops, and the rate is only a scale.", "r²SCAN+rVV10": "3.8e10, 7.4e10, 1.6e11, 2.4e11", "PBEsol": "2.7e10, 5.6e10, 1.3e11, 2.1e11", "RPBE": "7.6e10, 1.3e11, 2.4e11, 3.3e11", "fastest_over_slowest": "2.9, 2.3, 1.8, 1.6"}}, "routes_in_r²SCAN+rVV10": {"barrier for hopping, in the easiest direction": "Routes of this height span the whole plane. On the corrected potential one of them has 2 moves, of 1.6 and 1.6 Å, and advances by (-2.7, 0.0) Å."}, "sites_and_saddles_in_r²SCAN+rVV10": {"lowest site": {"place": "an fcc hollow (above no atom of the second layer)", "nearest_neighbours_A": "3 Au at 2.73", "height_over_the_clean_slab's_outermost_atom_A": 2.2, "most_displaced_atom_of_the_slab": "Au, by 0.04 Å", "adatom's_Bader_charge_e": -0.09, "adatom's_Hirshfeld_moment_muB": 0.0, "change_in_the_work_function_eV": -0.19, "atoms_around_the_adatom_A": "Au 0.00 0.00 0.00; Au 1.37 0.79 -2.23; Au 0.00 -1.58 -2.22; Au -1.37 0.79 -2.23; Au 0.00 3.12 -2.20; Au 2.70 -1.56 -2.20; Au -2.71 -1.56 -2.20"}, "saddle of the hop": {"energy_over_the_lowest_site_eV": 0.086, "place": "a bridge", "nearest_neighbours_A": "2 Au at 2.68, 1 Au at 3.11, 1 Au at 3.18", "height_over_the_clean_slab's_outermost_atom_A": 2.21, "most_displaced_atom_of_the_slab": "Au, by 0.10 Å", "adatom's_Bader_charge_e": -0.09, "adatom's_Hirshfeld_moment_muB": 0.0, "change_in_the_work_function_eV": -0.17, "adatom's_rough_share_of_the_motion_along_the_path": 0.95, "atoms_around_the_adatom_A": "Au 0.00 0.00 0.00; Au 1.38 -0.03 -2.29; Au -1.38 -0.03 -2.29; Au 0.00 2.29 -2.11; Au 0.00 -2.36 -2.13; Au -2.71 2.31 -2.22; Au 2.71 2.31 -2.22; Au 2.70 -2.38 -2.21; Au -2.70 -2.38 -2.21"}, "other site 1": {"energy_over_the_lowest_site_eV": 0.025, "place": "an hcp hollow (above an atom of the second layer)", "nearest_neighbours_A": "3 Au at 2.74", "height_over_the_clean_slab's_outermost_atom_A": 2.22, "most_displaced_atom_of_the_slab": "Au, by 0.03 Å", "adatom's_Bader_charge_e": -0.09, "adatom's_Hirshfeld_moment_muB": 0.0, "change_in_the_work_function_eV": -0.18, "atoms_around_the_adatom_A": "Au 0.00 0.00 0.00; Au 0.00 1.57 -2.24; Au 1.36 -0.79 -2.24; Au -1.37 -0.79 -2.24; Au 2.70 1.56 -2.23; Au 0.00 -3.12 -2.23; Au -2.71 1.56 -2.23"}}, "clean_surface": {"work_function_eV": {"r²SCAN+rVV10": 5.12, "PBEsol": 5.16, "RPBE": 4.87}, "top_layer's_d_band_centre_from_the_Fermi_level_eV": {"r²SCAN+rVV10": {"Au": -4.28}}}, "free_atom": {"moment_muB": {"r²SCAN+rVV10": 1.0, "PBEsol": 1.0, "RPBE": 1.0}}, "run_times": ["r²SCAN+rVV10 relaxation of a bulk metal in the DFT code (2 atoms): 12 s on 8 vCPUs (AMD EPYC).", "r²SCAN+rVV10 relaxation of a clean slab (64 atoms): 328 s on 16 vCPUs (AMD EPYC).", "search for sites and paths on the learned potential PET-MAD-S v1.6.0 (65 atoms): 235 s on 8 vCPUs (AMD EPYC).", "r²SCAN+rVV10 single points that steer the search in the DFT code, 2 runs (65 atoms): 68 to 154 s each on 16 vCPUs (AMD EPYC, AMD EPYC 9755).", "search for sites and paths on the learned potential PET-MAD-S v1.6.0, corrected to the DFT points so far, 2 runs (65 atoms): 164 to 235 s each on 8 vCPUs (AMD EPYC).", "r²SCAN+rVV10 points that settle a minimum, and its search for lower states, in the DFT code, 2 runs (65 atoms): 447 to 706 s each on 16 vCPUs (AMD EPYC, Intel Xeon 6975P-C).", "r²SCAN+rVV10 points that settle a saddle, and its search for lower states, in the DFT code (65 atoms): 496 s on 16 vCPUs (AMD EPYC).", "r²SCAN+rVV10 single point of a clean slab, with the search for lower states, in the DFT code (64 atoms): 327 s on 16 vCPUs (AMD EPYC).", "r²SCAN+rVV10 states of a free atom in the DFT code (1 atoms): 21 s on 8 vCPUs (AMD EPYC).", "r²SCAN+rVV10 single points for the adatom's vibrations in the DFT code, 2 runs (65 atoms): 296 to 342 s each on 16 vCPUs (AMD EPYC, Intel Xeon).", "PBEsol relaxation of a bulk metal in the DFT code (2 atoms): 8 s on 8 vCPUs (AMD EPYC).", "PBEsol relaxation of a clean slab, 2 runs (64 atoms): 17 to 185 s each on 16 vCPUs (AMD EPYC).", "PBEsol single point of a clean slab, with the search for lower states, in the DFT code (64 atoms): 169 s on 16 vCPUs (AMD EPYC).", "PBEsol states of a free atom in the DFT code (1 atoms): 10 s on 8 vCPUs (AMD EPYC).", "PBEsol points that settle a minimum, and its search for lower states, in the DFT code, 2 runs (65 atoms): 332 to 490 s each on 16 vCPUs (Intel Xeon).", "PBEsol points that settle a saddle, and its search for lower states, in the DFT code (65 atoms): 516 s on 16 vCPUs (Intel Xeon).", "RPBE relaxation of a bulk metal in the DFT code (2 atoms): 8 s on 8 vCPUs (AMD EPYC).", "RPBE relaxation of a clean slab, 2 runs (64 atoms): 18 to 191 s each on 16 vCPUs (AMD EPYC).", "RPBE single point of a clean slab, with the search for lower states, in the DFT code (64 atoms): 178 s on 16 vCPUs (AMD EPYC).", "RPBE states of a free atom in the DFT code (1 atoms): 9 s on 8 vCPUs (AMD EPYC).", "RPBE points that settle a minimum, and its search for lower states, in the DFT code, 2 runs (65 atoms): 320 to 388 s each on 16 vCPUs (Intel Xeon, Intel Xeon 6975P-C).", "RPBE points that settle a saddle, and its search for lower states, in the DFT code (65 atoms): 645 s on 16 vCPUs (Intel Xeon)."]}